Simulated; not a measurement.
{"series": "Reduction of M(III) with only water's ligands, at a net charge of −1, to M(II), with a proton for each electron", "what_changes": "the element M", "about": "These values are gathered from the members' own records, and the series may have further members that aren't given here. A pair of members is compared in the methods that have both. The methods disagree on it if two put it in opposite orders, each by more than any stated margin, and it's otherwise too close to tell if one is within that margin. Signs are counted likewise. A percentage is null where the mean size is within the margin. Agreement between methods doesn't show that they're right.", "quantities": [{"quantity": "standard potential against the hydrogen electrode, in V, with 12 outer waters", "methods_and_checks": ["Single points in def2-TZVPD and SMD water, with any CCSD(T) in a local approximation (DLPNO) and near its basis limit, on B3LYP-D4's structures and vibrations of the lowest forms that a learned potential proposed, at 25 °C. Any CCSD(T) has ωB97M-V's outer waters. All methods share their arrangements, which scatter by about 6 kJ/mol a solute, so small differences between members may be chance. Against 76 potentials that were measured, or follow from measured constants, ωB97M-V's values with 12 outer waters were 0.20 V off on average (34% of their mean size), with a mean error of +0.12. The other methods' average misses were: PBE0-D3(BJ) 0.19, r²SCAN-D4 0.31, CCSD(T) 0.08 (on 12). Between like-charged cases that differ only in the ion or the ligand, the 104 changes were off by 35% of their measured mean size, and 96% of the 83 of 0.2 V or more had the right sign. Within one oxidation state, the 46 changes were off by 14% of their measured mean size, and 100% of the 35 of 0.2 V or more had the right sign. The check of ωB97M-V, whose marks were 0.3 V, 50% and 85%, was passed."], "members": [{"member": "Mn", "note": "[Mn(OH)₄(H₂O)₂]⁻ + H⁺ + e⁻ ⇌ [Mn(OH)₃(H₂O)₂]⁻ + H₂O. Its record lists a doubt.", "ωB97M-V": 0.51, "PBE0-D3(BJ)": 0.54, "r²SCAN-D4": -0.06}, {"member": "Fe", "note": "[Fe(OH)₄]⁻ + H⁺ + e⁻ ⇌ [Fe(OH)₃(H₂O)]⁻.", "ωB97M-V": 0.4, "PBE0-D3(BJ)": 0.27, "r²SCAN-D4": -0.27}, {"member": "Co", "note": "[Co(OH)₄(H₂O)₂]⁻ + H⁺ + e⁻ ⇌ [Co(OH)₃(H₂O)₂]⁻ + H₂O.", "ωB97M-V": 1.38, "PBE0-D3(BJ)": 1.62, "r²SCAN-D4": 0.66}, {"member": "Cu", "note": "[Cu(OH)₄]⁻ + H₂O + H⁺ + e⁻ ⇌ [Cu(OH)₃(H₂O)₂]⁻.", "ωB97M-V": 2.07, "PBE0-D3(BJ)": 1.92, "r²SCAN-D4": 1.28}], "agreement": {"margin": 0.05, "all methods": {"on_each_member's_sign": {"agree": 2, "disagree": 2}, "on_each_pair's_order": {"agree": 6, "disagree": 0}}, "PBE0-D3(BJ) against ωB97M-V": {"on_each_member's_sign": {"agree": 4, "disagree": 0}, "on_each_pair's_order": {"agree": 6, "disagree": 0}, "mean_difference": -0.0025, "mean_absolute_difference_as_percent_of_the_mean_size": 12.6, "mean_absolute_difference_in_changes_between_members_as_percent_of_their_mean_size": 22.6}, "r²SCAN-D4 against ωB97M-V": {"on_each_member's_sign": {"agree": 2, "disagree": 2}, "on_each_pair's_order": {"agree": 6, "disagree": 0}, "mean_difference": -0.688, "mean_absolute_difference_as_percent_of_the_mean_size": 63.1, "mean_absolute_difference_in_changes_between_members_as_percent_of_their_mean_size": 12.1}}}, {"quantity": "standard potential against the hydrogen electrode, in V, with no outer waters", "methods_and_checks": ["Single points in def2-TZVPD and SMD water, with any CCSD(T) in a local approximation (DLPNO) and near its basis limit, on B3LYP-D4's structures and vibrations of the lowest forms that a learned potential proposed, at 25 °C. Each species' form was chosen by ωB97M-V, allowing for outer waters, and so needn't be its lowest without them, or in another method. Against 76 potentials that were measured, or follow from measured constants, ωB97M-V's values with no outer waters were 0.47 V off on average (83% of their mean size), with a mean error of +0.43. The other methods' average misses were: PBE0-D3(BJ) 0.36, r²SCAN-D4 0.27, LC-ωPBE-D3(BJ) 0.44, CCSD(T) 0.29 (on 12). Between like-charged cases that differ only in the ion or the ligand, the 104 changes were off by 29% of their measured mean size, and 99% of the 83 of 0.2 V or more had the right sign. Within one oxidation state, the 46 changes were off by 18% of their measured mean size, and 100% of the 35 of 0.2 V or more had the right sign. The check of ωB97M-V, whose marks were 0.3 V, 50% and 85%, was missed."], "members": [{"member": "Mn", "note": "[Mn(OH)₄(H₂O)₂]⁻ + H⁺ + e⁻ ⇌ [Mn(OH)₃(H₂O)]⁻ + 2 H₂O. Its record lists a doubt.", "ωB97M-V": 0.51, "PBE0-D3(BJ)": 0.46, "r²SCAN-D4": -0.17, "LC-ωPBE-D3(BJ)": 0.55}, {"member": "Fe", "note": "[Fe(OH)₄]⁻ + H⁺ + e⁻ ⇌ [Fe(OH)₃(H₂O)]⁻.", "ωB97M-V": 0.1, "PBE0-D3(BJ)": -0.09, "r²SCAN-D4": -0.61, "LC-ωPBE-D3(BJ)": 0.18}, {"member": "Co", "note": "[Co(OH)₄(H₂O)₂]⁻ + H⁺ + e⁻ ⇌ [Co(OH)₃(H₂O)]⁻ + 2 H₂O.", "ωB97M-V": 1.71, "PBE0-D3(BJ)": 1.96, "r²SCAN-D4": 0.97, "LC-ωPBE-D3(BJ)": 1.87}, {"member": "Cu", "note": "[Cu(OH)₄]⁻ + H⁺ + e⁻ ⇌ [Cu(OH)₃(H₂O)]⁻.", "ωB97M-V": 1.65, "PBE0-D3(BJ)": 1.47, "r²SCAN-D4": 0.81, "LC-ωPBE-D3(BJ)": 1.56}], "agreement": {"margin": 0.05, "all methods": {"on_each_member's_sign": {"agree": 2, "disagree": 2}, "on_each_pair's_order": {"agree": 6, "disagree": 0}}, "PBE0-D3(BJ) against ωB97M-V": {"on_each_member's_sign": {"agree": 3, "disagree": 1}, "on_each_pair's_order": {"agree": 6, "disagree": 0}, "mean_difference": -0.0425, "mean_absolute_difference_as_percent_of_the_mean_size": 16.9, "mean_absolute_difference_in_changes_between_members_as_percent_of_their_mean_size": 24.3}, "r²SCAN-D4 against ωB97M-V": {"on_each_member's_sign": {"agree": 2, "disagree": 2}, "on_each_pair's_order": {"agree": 6, "disagree": 0}, "mean_difference": -0.742, "mean_absolute_difference_as_percent_of_the_mean_size": 74.8, "mean_absolute_difference_in_changes_between_members_as_percent_of_their_mean_size": 8.5}, "LC-ωPBE-D3(BJ) against ωB97M-V": {"on_each_member's_sign": {"agree": 4, "disagree": 0}, "on_each_pair's_order": {"agree": 6, "disagree": 0}, "mean_difference": 0.0475, "mean_absolute_difference_as_percent_of_the_mean_size": 9.3, "mean_absolute_difference_in_changes_between_members_as_percent_of_their_mean_size": 13.2}}}]}